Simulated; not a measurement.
{"material": "amorphous SiO₂/largely crystalline HfO₂ with an oxide layer of 75% Ce and 25% Ga", "family": "dipole layers between amorphous silica and largely crystalline hafnia", "design": {"dopant": "Ce", "codopant": "Ga", "share": 25}, "added_cations_1e14_per_cm2": {"Ce": 5.44, "Ga": 1.81}, "method": "Learned potentials made this structure. NEP89 quenched the two films, and PET-MAD relaxed them, and then, with every mass set to 25 u, melted the middle of the stack at 5000 K, held it at 3200 K for 4.5 ps, cooled it to 1400 K in 9 ps and then to 100 K, and relaxed it. r²SCAN at 500 eV (PAW, Γ point, dipole correction) then relaxed it for up to 12 steps, towards 0.12 eV/Å. Atoms tagged 0 stayed where the potentials put them, and those tagged 2 moved as one body. The undoped stacks' and crystalline oxides' values were calculated beforehand in the DFT code, with the same PAW files. A threshold shift is the vacuum step of a blank, which is the same stack with a layer of HfO₂, less this stack's.", "check_against_measurements": "This method missed its check: for six elements, differences between mean shifts were 0.32 V off, where 0.25 was allowed and predicting no change gives 0.44. That supports a large change's direction, and not its size. The other quantities are unchecked. No measured shift was compared for Ce. No measured shift was compared for Ga.", "limits": "There is no silicon channel, gate metal or fixed charge, and the layer was put at the interface by hand. The potentials have no explicit long-range electrostatics. PET-MAD's energies favour large dipoles more than r²SCAN's do, so it probably exaggerates differences between layers. The slab's free faces can set its gap. The melt's height is fixed by an assumed volume for each oxide, which the added thickness mostly repeats.", "note": "This is one small glass. Its step scatters from glass to glass by 0.6 to 1.2 V, depending on the layer, so only the mean of many is a prediction. A state's shares are as the DFT code divides it among the atoms, and another division would give other shares.", "zero_of_the_shifts": "The blank only adds HfO₂ to HfO₂, which should shift nothing, yet its vacuum step lies 0.26 ± 0.05 V from that of the stack with no layer, for an unknown cause. So the zero of these shifts is unsure by about that much, and those from the blank were mostly more negative than the measured ones.", "threshold_shift_of_all_cells_V": {"mean": -0.463, "standard_error": 0.065, "cells": 123, "mean_from_the_stack_with_no_layer": -0.201}, "r2SCAN": {"vacuum_step_hafnia_less_silica_eV": -2.321, "slab_gap_eV": 1.163, "highest_filled_state_shares": {"O": 0.95, "Si": 0.03, "Hf": 0.0, "Ce": 0.01, "Ga": 0.01}, "lowest_empty_state_shares": {"O": 0.03, "Si": 0.0, "Hf": 0.0, "Ce": 0.97, "Ga": 0.0}, "threshold_shift_V": 0.696, "largest_force_left_eV_per_angstrom": 0.064, "dopants": {"Ce": {"effective_coordination_number": 4.59, "oxygen_bond_angstrom": 2.207, "share_of_its_oxygens_on_Si": 0.4, "share_of_its_oxygens_on_Hf": 0.6}, "Ga": {"effective_coordination_number": 3.89, "oxygen_bond_angstrom": 1.834, "share_of_its_oxygens_on_Si": 0.62, "share_of_its_oxygens_on_Hf": 0.5}}, "Si_O_Si_bridges": 39, "oxygens_on_one_Si": 18, "O_O_bonds": 0}, "structure_from_the_learned_potentials": {"cell_angstrom": [10.5, 10.5, 29.0], "elements": "O Si O O O O O O O O O O O Si Si Si O O Si Si O O O O Si Si O Si Si O Si O Si O O O O Si O Si Si O O O Si O O O O O Si O O O O O O O Si O Si O Si O O Si Si Si Si O O O O Hf O O O Hf O O O Hf O O Hf O O Hf Hf O O Hf O O O O Hf O O O O Hf Hf O Hf O Hf Hf O Hf O O O Hf O O Hf O O Hf O O O Hf Hf O Hf O O O O Hf Hf O O Hf O O O O O Hf O O Ce O Ce O O Ce O Ga Ga O O O O Ce O O Ce O O Ce O O O", "tags": "10011000111011110011001000001110011011000111110101101001111000011100110012112122211122112221111112212122222121121222112122112111221221122111222111111111111111111111111", "positions_angstrom": [[7.022, 5.25, 15.96], [8.002, 7.991, 5.931], [7.133, 3.147, 7.302], [7.814, 6.665, 9.414], [0.472, 8.703, 11.503], [8.863, 3.274, 5.395], [6.727, 7.056, 5.545], [1.797, 2.548, 8.381], [9.042, 8.412, 13.317], [3.889, 3.776, 11.336], [3.008, 6.471, 10.995], [3.029, 1.208, 6.467], [9.22, 0.051, 11.906], [6.176, 1.176, 13.549], [3.141, 0.652, 13.609], [2.804, 3.245, 12.437], [7.755, 9.486, 5.27], [6.931, 1.698, 5.046], [5.108, 4.829, 11.576], [6.513, 6.74, 16.448], [6.109, 5.636, 7.678], [7.339, 0.576, 7.406], [10.441, 3.266, 10.228], [2.779, 5.827, 8.283], [5.842, 5.8, 6.09], [6.678, 1.872, 8.173], [9.803, 2.257, 7.85], [6.895, 0.259, 5.847], [4.059, 8.724, 9.272], [1.051, 7.607, 13.766], [10.331, 7.61, 12.641], [10.271, 7.116, 8.062], [10.006, 3.238, 6.532], [2.272, 0.867, 14.997], [8.483, 2.702, 12.248], [5.298, 10.439, 5.849], [5.483, 5.627, 10.236], [7.152, 2.525, 11.31], [10.113, 4.796, 6.978], [2.876, 5.554, 6.683], [8.895, 7.682, 8.721], [7.145, 2.191, 9.708], [2.685, 1.597, 12.377], [4.169, 9.036, 10.886], [8.845, 10.037, 13.418], [2.57, 9.641, 13.384], [8.03, 8.326, 7.516], [6.491, 3.971, 11.764], [1.516, 6.285, 6.098], [4.728, 0.535, 13.915], [10.098, 9.88, 10.685], [4.183, 9.732, 8.015], [6.216, 1.351, 11.935], [0.881, 2.665, 5.882], [4.234, 6.1, 5.96], [9.216, 8.934, 9.703], [7.443, 8.04, 16.444], [2.526, 8.144, 9.139], [2.188, 6.598, 9.557], [3.01, 3.944, 6.49], [10.464, 6.344, 6.639], [6.355, 4.455, 5.275], [4.367, 0.51, 7.053], [9.883, 6.127, 12.184], [0.266, 0.622, 9.826], [6.217, 6.441, 9.072], [2.219, 2.569, 6.801], [7.271, 3.165, 5.69], [0.338, 2.174, 9.143], [5.348, 7.786, 8.941], [9.401, 7.14, 5.632], [5.075, 1.674, 7.955], [7.397, 0.119, 13.904], [9.238, 10.048, 23.527], [7.429, 7.215, 20.281], [9.308, 7.606, 18.544], [5.738, 8.584, 22.133], [9.308, 5.985, 19.784], [2.238, 0.807, 21.947], [2.239, 3.332, 22.135], [7.489, 0.841, 23.902], [7.494, 8.59, 18.502], [2.221, 4.395, 18.304], [9.77, 4.866, 14.794], [7.487, 7.466, 22.423], [3.986, 6.092, 23.894], [7.484, 1.964, 20.315], [2.056, 0.574, 19.873], [2.239, 10.049, 23.528], [3.989, 8.9, 23.954], [9.236, 0.802, 21.944], [5.91, 0.692, 19.816], [0.264, 10.001, 19.774], [9.699, 4.833, 17.971], [0.5, 1.986, 20.3], [7.588, 4.757, 19.643], [9.602, 1.023, 16.513], [3.988, 0.842, 23.898], [2.238, 8.582, 22.136], [5.437, 4.544, 18.084], [5.739, 6.058, 21.941], [2.255, 5.829, 19.834], [3.988, 2.217, 22.427], [9.238, 3.327, 22.138], [5.738, 4.801, 23.523], [7.485, 3.652, 23.953], [3.987, 7.468, 22.425], [0.509, 3.335, 18.669], [7.487, 8.9, 23.95], [5.728, 5.769, 19.812], [5.765, 2.013, 18.323], [0.49, 3.649, 23.953], [7.556, 9.922, 20.119], [5.739, 10.05, 23.527], [9.24, 8.579, 22.135], [0.486, 6.09, 23.903], [9.103, 0.686, 19.817], [4.041, 7.104, 20.084], [9.242, 6.051, 21.942], [0.644, 8.534, 18.341], [2.232, 6.056, 21.944], [3.989, 3.651, 23.953], [0.46, 4.719, 20.171], [1.292, 9.285, 15.171], [0.488, 7.462, 22.428], [4.006, 4.537, 20.165], [4.021, 3.164, 18.627], [4.86, 5.756, 12.911], [0.489, 8.898, 23.954], [7.488, 6.093, 23.894], [8.622, 10.284, 17.844], [2.238, 4.8, 23.526], [7.487, 2.214, 22.428], [0.542, 2.659, 16.532], [9.321, 2.124, 18.365], [0.489, 2.214, 22.427], [5.738, 3.334, 22.132], [0.617, 7.255, 20.268], [5.567, 9.601, 18.551], [2.993, 8.863, 16.085], [5.741, 0.808, 21.946], [9.238, 4.799, 23.527], [0.486, 0.839, 23.898], [9.895, 0.012, 14.627], [3.991, 8.2, 17.742], [3.985, 1.61, 20.228], [0.703, 5.74, 16.111], [2.256, 1.829, 18.316], [2.59, 9.431, 18.936], [3.406, 7.799, 12.462], [1.447, 4.061, 12.431], [0.325, 4.783, 11.199], [2.255, 2.056, 16.364], [3.779, 3.031, 16.544], [0.342, 7.863, 16.332], [0.791, 5.982, 9.942], [6.128, 6.932, 18.12], [7.476, 3.523, 17.81], [2.571, 5.524, 15.406], [8.313, 2.523, 15.982], [8.18, 3.901, 14.052], [5.003, 6.86, 15.855], [6.319, 2.634, 14.267], [4.503, 4.658, 15.148], [0.698, 10.271, 16.965], [2.021, 6.978, 18.109], [3.501, 3.374, 13.905]]}, "structure_after_r2SCAN": {"cell_angstrom": [10.5, 10.5, 29.0], "elements": "O Si O O O O O O O O O O O Si Si Si O O Si Si O O O O Si Si O Si Si O Si O Si O O O O Si O Si Si O O O Si O O O O O Si O O O O O O O Si O Si O Si O O Si Si Si Si O O O O Hf O O O Hf O O O Hf O O Hf O O Hf Hf O O Hf O O O O Hf O O O O Hf Hf O Hf O Hf Hf O Hf O O O Hf O O Hf O O Hf O O O Hf Hf O Hf O O O O Hf Hf O O Hf O O O O O Hf O O Ce O Ce O O Ce O Ga Ga O O O O Ce O O Ce O O Ce O O O", "tags": "10011000111011110011001000001110011011000111110101101001111000011100110012112122211122112221111112212122222121121222112122112111221221122111222111111111111111111111111", "positions_angstrom": [[7.432, 5.146, 15.669], [8.002, 7.991, 5.931], [7.133, 3.147, 7.302], [7.856, 6.649, 9.428], [0.51, 8.631, 11.383], [8.863, 3.274, 5.395], [6.727, 7.056, 5.545], [1.797, 2.548, 8.381], [9.179, 8.292, 13.23], [4.103, 3.676, 11.2], [3.116, 6.415, 10.996], [3.029, 1.208, 6.467], [9.289, -0.012, 11.847], [6.381, 1.096, 13.508], [3.371, 0.525, 13.36], [3.007, 3.123, 12.275], [7.755, 9.486, 5.27], [6.931, 1.698, 5.046], [5.308, 4.716, 11.469], [6.937, 6.643, 16.138], [6.109, 5.636, 7.678], [7.339, 0.576, 7.406], [10.441, 3.246, 10.188], [2.779, 5.827, 8.283], [5.842, 5.8, 6.09], [6.678, 1.872, 8.173], [9.803, 2.257, 7.85], [6.895, 0.259, 5.847], [4.139, 8.716, 9.263], [1.248, 7.481, 13.564], [10.462, 7.508, 12.509], [10.271, 7.116, 8.062], [10.006, 3.238, 6.532], [2.485, 0.754, 14.73], [8.682, 2.604, 12.157], [5.298, 10.439, 5.849], [5.574, 5.637, 10.21], [7.329, 2.441, 11.248], [10.113, 4.796, 6.978], [2.876, 5.554, 6.683], [8.895, 7.682, 8.721], [7.242, 2.137, 9.668], [2.941, 1.479, 12.133], [4.346, 8.942, 10.891], [8.998, 9.915, 13.337], [2.772, 9.528, 13.12], [8.03, 8.326, 7.516], [6.705, 3.904, 11.672], [1.516, 6.285, 6.098], [4.931, 0.411, 13.793], [10.152, 9.839, 10.612], [4.183, 9.732, 8.015], [6.42, 1.272, 11.898], [0.881, 2.665, 5.882], [4.234, 6.1, 5.96], [9.194, 8.949, 9.67], [7.892, 7.921, 16.142], [2.603, 8.149, 9.193], [2.263, 6.606, 9.575], [3.01, 3.944, 6.49], [10.464, 6.344, 6.639], [6.355, 4.455, 5.275], [4.367, 0.51, 7.053], [9.964, 5.997, 12.164], [0.313, 0.594, 9.78], [6.278, 6.455, 9.037], [2.219, 2.569, 6.801], [7.271, 3.165, 5.69], [0.351, 2.145, 9.113], [5.418, 7.797, 8.886], [9.401, 7.14, 5.632], [5.075, 1.674, 7.955], [7.576, 0.016, 13.884], [9.682, 9.879, 23.212], [7.844, 7.062, 19.967], [9.73, 7.483, 18.279], [6.181, 8.416, 21.818], [9.737, 5.846, 19.477], [2.682, 0.639, 21.632], [2.682, 3.164, 21.82], [7.932, 0.673, 23.588], [7.917, 8.452, 18.206], [2.66, 4.254, 18.012], [10.2, 4.705, 14.615], [7.931, 7.297, 22.108], [4.43, 5.924, 23.58], [7.903, 1.817, 19.982], [2.48, 0.421, 19.563], [2.682, 9.881, 23.213], [4.433, 8.731, 23.64], [9.68, 0.633, 21.629], [6.336, 0.526, 19.506], [0.694, 9.861, 19.482], [10.115, 4.711, 17.706], [0.94, 1.84, 19.993], [8.001, 4.618, 19.353], [10.005, 0.929, 16.266], [4.432, 0.673, 23.583], [2.682, 8.414, 21.821], [5.847, 4.399, 17.781], [6.182, 5.89, 21.627], [2.701, 5.687, 19.525], [4.431, 2.048, 22.113], [9.681, 3.159, 21.824], [6.182, 4.633, 23.209], [7.928, 3.483, 23.638], [4.43, 7.3, 22.11], [0.934, 3.21, 18.392], [7.93, 8.731, 23.635], [6.142, 5.641, 19.507], [6.192, 1.86, 18.014], [0.933, 3.48, 23.638], [7.98, 9.764, 19.835], [6.182, 9.882, 23.212], [9.683, 8.41, 21.82], [0.929, 5.921, 23.588], [9.528, 0.533, 19.52], [4.482, 6.962, 19.765], [9.685, 5.883, 21.627], [1.082, 8.382, 18.082], [2.676, 5.888, 21.63], [4.432, 3.483, 23.638], [0.901, 4.585, 19.884], [1.562, 9.184, 14.922], [0.931, 7.294, 22.114], [4.438, 4.387, 19.876], [4.442, 3.005, 18.353], [5.084, 5.611, 12.822], [0.932, 8.73, 23.64], [7.931, 5.924, 23.58], [8.995, 10.19, 17.568], [2.681, 4.632, 23.211], [7.93, 2.046, 22.114], [0.941, 2.572, 16.271], [9.74, 2.01, 18.096], [0.932, 2.045, 22.112], [6.181, 3.165, 21.818], [1.066, 7.112, 19.952], [5.986, 9.448, 18.234], [3.318, 8.691, 15.712], [6.184, 0.639, 21.631], [9.682, 4.631, 23.212], [0.929, 0.671, 23.584], [10.151, -0.12, 14.439], [4.404, 8.073, 17.365], [4.42, 1.46, 19.918], [1.12, 5.629, 15.805], [2.673, 1.685, 18.02], [3.03, 9.299, 18.594], [3.74, 7.632, 12.468], [1.642, 3.925, 12.259], [0.443, 4.714, 11.129], [2.637, 1.944, 16.079], [4.189, 2.855, 16.286], [0.715, 7.737, 16.109], [0.855, 6.044, 9.99], [6.553, 6.796, 17.8], [7.876, 3.359, 17.582], [3.041, 5.551, 15.108], [8.707, 2.422, 15.703], [8.511, 3.84, 13.884], [5.443, 6.795, 15.529], [6.529, 2.565, 14.206], [4.873, 4.49, 14.93], [1.073, 10.159, 16.721], [2.469, 6.84, 17.804], [3.678, 3.23, 13.754]]}, "run_times": ["melt and quench of 2 cells with the learned potential PET-MAD, 64 runs (167 atoms): 2,063 to 5,001 s each on 4 vCPUs (AMD EPYC, Intel Xeon).", "r²SCAN relaxation, 128 runs (167 atoms): 434 to 13,799 s each on 16 vCPUs (AMD EPYC, Intel Xeon).", "HSE06 single point, 4 runs (167 atoms): 563 to 1,136 s each on 16 vCPUs (AMD EPYC, Intel Xeon)."]}